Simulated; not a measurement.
{"formula": "Y3P2Se", "space_group": "I4/mmm", "property": "optical response and colour of a metal", "method": {"name": "r²SCAN", "program": "dft", "known_error": "In our tests on 21 metals, its reflectance near 633 nm missed the measured one by 4 percentage points in the median, but by 19 to 28 in copper, TiN and AuAl₂, and in an earlier test by 38 in VN."}, "notes": ["The spectrum is that of independent particles, without local fields or spin–orbit coupling. The free electrons' damping isn't calculated, but taken as 0.1 eV. The transitions between bands are smeared by 0.1 eV, and their lifetimes, which would smooth peaks and dips, are left out.", "A reflectance is a flat surface's at normal incidence, and the colour is that of its mirror reflection in daylight. They and ε are means over polarisations. The film is free-standing and has that mean ε, and the sunlight is AM1.5G. The sphere is far smaller than the wavelength, and a value for a range is a mean over photon energy.", "The lowest plasmon is taken as the first energy at which ε₁ rises through zero with an ε₂ under 2, or under 5 if that zero is sharp. The strongest peak of energy loss can lie far higher."], "values": {"unscreened_plasma_energy_of_free_electrons_eV": 4.37, "least_unscreened_plasma_energy_over_polarisations_eV": 4.13, "polarisation_of_plasmon_and_onset": "none, as they are those of the mean ε", "lowest_plasmon_eV": 1.39, "interband_onset_eV": null, "width_of_clear_window_above_plasmon_eV": 0.27, "reflectance_percent": {"450 nm": 30, "550 nm": 27, "633 nm": 24, "650 nm": 23}, "permittivity_at_633_nm": {"ε1": 6.9, "ε2": 3.5}, "interband_ε2": {"0.5 eV": 2.3, "0.75 eV": 1.7, "1 eV": 0.64, "1.25 eV": 0.46, "1.5 eV": 0.62, "2 eV": 3.6, "3 eV": 7.2, "5 eV": 8.5}, "colour_CIELAB": {"L*": 59, "a*": -2, "b*": -5, "C*": 5}, "sunlight_absorbed_by_an_opaque_piece_percent": 59, "daylight_through_a_10_nm_film_percent": 58, "width_of_hyperbolic_range_eV": 0.0, "absorption_of_a_small_sphere_in_water_um2_per_um3": {"400 to 700 nm": 9.8, "700 to 1350 nm": 19}, "mean_interband_ε2_from_800_to_2500_nm": 1.1}, "structure": {"cell": {"a": 4.033, "c": 17.097}, "sites": [["Y", "2a", 0, 0, 0], ["Y", "4e", 0, 0, 0.3281], ["P", "4e", 0, 0, 0.1643], ["Se", "2b", 0, 0, 0.5]], "relaxed_in": "r²SCAN", "starting_structure": "a calculated one from the Alexandria database"}, "ground_state": {"method": "r²SCAN", "program": "dft", "energy_above_hull_meV_per_atom": 23, "magnetic_order": "none"}, "notes_on_the_results": {"notes": ["The free electrons' plasma energy is 4.37 eV (4.5 across c and 4.1 along c). With the transitions between bands, the lowest plasmon lies at 1.39 eV, where the mean ε₁ rises through zero and ε₂, with the free electrons' part, is 1.2. By axis, the lowest plasmons are: 1.41 eV across c and 1.33 eV along c.", "Up to 8 eV, the mean ε₂ of the transitions between bands has local peaks of 2.8 at 0.6 eV and 8.6 at 4.6 eV. It is already over 1 at 0.3 eV, the lowest energy that is looked at, so no onset is given. But it falls under 1 higher up. Counting only energies below 5 eV, it stays there longest from 0.89 eV, and that stretch ends at 1.66 eV. It stays under 1 from the plasmon up to 1.66 eV, which is a clear window of 0.27 eV.", "Between 0.5 and 5 eV, a small sphere of it in water absorbs with its most prominent peak at 1.25 eV, where its cross-section for each volume is 88 μm² per μm³ and ε is −3.4 + 1.1i for the polarisation that absorbs most. The sphere's plasmon needs ε₁ near −3.5 and a small ε₂.", "From 6.75 eV to 7.35 eV, ε₁ is negative for one polarisation and positive for another, and that is the widest of several such stretches. But to count as hyperbolic it has to be larger in size than ε₂ in both, and no such range is 0.05 eV wide. Within that stretch it comes nearest at 6.88 eV, where ε is −0.76 + 7.0i across c and 0.46 + 6.0i along c.", "The remaining notes are on the crystal's structure and ground state.", "The crystal lies 23 meV per atom above another structure of this formula, one from OQMD in space group P-3m1."]}, "run_times": {"this_property": ["r²SCAN single point with independent-particle optics (6 atoms, 512 k-points, 86 bands, k·p interpolation between the k-points): 58 s on 4 vCPUs (Intel Xeon)."]}}